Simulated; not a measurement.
{"formula": "Cs2Sc2PaTe6", "space_group": "C2/m", "property": "refractive index and optical absorption", "method": {"name": "r²SCAN+rVV10 by independent particles, moved to HSE06's gap, without excitons, local fields, phonons or spin–orbit coupling", "program": "dft", "known_error": "We have no test on magnets, and in our tests on 54 other crystals with direct gaps over 1.2 eV, it missed the refractive index measured below the gap by 3% on average."}, "notes": ["Spin–orbit coupling, which is left out, splits a partly filled f shell, and may change the gap and this spectrum markedly.", "The onsets share the error of HSE06's gap. We have no test on such magnets, and in our tests on four magnetic dioxides of actinides HSE06 missed the measured gap by 0.3 eV on average.", "Coordinates of k are in the reciprocal axes of the conventional cell.", "The remaining notes are on the crystal's structure and ground state.", "Few compounds of Pa have been made, so a missing competing phase is likelier than usual.", "A partly filled 5f shell has several states in r²SCAN, and a calculation can end in one that is up to 0.1 eV per atom above the lowest, with another gap and another ranking of the magnetic orders.", "With moments on an open 5f shell, the gap in r²SCAN+rVV10 was typically one to two thirds of HSE06's in our tests, both without spin–orbit coupling, which may narrow them.", "With spin–orbit coupling a gap in r²SCAN+rVV10 is usually too narrow, so it needn't be nearer the real one than the gap without.", "r²SCAN+rVV10 can choose the wrong magnetic order, or give one to a crystal that really has none."], "caution": "Some of these results are doubtful; see the notes after them.", "values": {"refractive_index_at_long_wavelengths": 2.39, "electronic_permittivity": 5.71, "refractive_index_at_589_nm": 2.64, "refractive_index_at_589_nm_by_polarisation": {"perpendicular to the ab plane": 2.37, "along b": 2.77, "along a": 2.77}, "birefringence_at_long_wavelengths": 0.211, "birefringence_at_589_nm": 0.402, "abbe_number": null, "onset_of_direct_absorption_at_1_per_μm_eV": 2.07, "onset_above_band_gap_eV": 0.38, "onset_of_direct_absorption_at_10_per_μm_eV": 3.45, "direct_absorption_at_589_nm_per_μm": 1.6, "efficiency_of_an_ideal_solar_cell_0.5_μm_thick_by_direct_absorption_percent": 11.7}, "structure": {"cell": {"a": 7.429, "b": 12.929, "c": 9.363, "beta": 104.87}, "sites": [["Cs", "4g", 0, 0.1626, 0], ["Sc", "4h", 0, 0.3326, 0.5], ["Pa", "2c", 0, 0, 0.5], ["Te", "4i", 0.2892, 0, 0.3142], ["Te", "8j", 0.2343, 0.172, 0.6857]], "relaxed_in": "r²SCAN+rVV10", "starting_structure": "a calculated one from the Alexandria database"}, "ground_state": {"method": "r²SCAN+rVV10", "program": "dft", "energy_above_hull_meV_per_atom": 7, "magnetic_order": "ferromagnetic", "kind_of_order_is_decided_in_this_method": false}, "notes_on_the_results": {"notes": ["Every transition is moved up by 1.46 eV, which makes the least direct gap 2.03 eV, as in HSE06. The band gap in HSE06 is 1.69 eV, and without a phonon or the flip of a spin nothing is absorbed between the two.", "The transition across r²SCAN+rVV10's least direct gap, at the zone-boundary point k = (0.5, 0.5, −0.5), is weak: its Kane energy 2|p|²/m is 0.02 eV, as a mean over polarisations. The first transition at that point whose mean Kane energy is 1 eV or more lies 1.60 eV higher.", "Some polarisation reaches 1 per μm at 2.05 eV, but from 2.91 to 3.34 eV none does, and only at 3.50 eV do they all. The first polarisation lies along b and the last perpendicular to the ab plane, 90° apart. In between, the strongest absorption falls back to 0.07 per μm, at 3.12 eV.", "Up to 9 eV, the mean ε₂, smoothed by 0.1 eV, has peaks of 0.46 at 2.2 eV, 10 at 3.8 eV, 7.1 at 5.6 eV and 6.8 at 7.6 eV.", "Light of 589 nm lies above the direct gap, so the index there is the real part of a complex one, which we haven't tested and which can change fast with the wavelength. The mean index rises by 0.0773 from 656 to 486 nm, for an Abbe number of 21.2, which doesn't count, since the crystal absorbs at or near those wavelengths.", "Sunlight (AM1.5G) offers 22.8 mA/cm² above the band gap of 1.69 eV, of which a film 500 nm thick on a mirror, with no reflection at its front, absorbs 9.3 by direct transitions. With only the radiative loss of a perfect absorber with that gap, a film's efficiency would be 11.7%. That is as uncertain as the absorption near the edge.", "The shift exceeds the gap that it corrects, so the strength of the absorption near the edge is uncertain. Where that absorption is strong, the index is uncertain too, even at long wavelengths. In a magnet one shift for all transitions is crude, and those within an ion's own shell, which colour many such crystals, are missing. With Pa, spin–orbit coupling could lower the edge by anything from almost nothing to about 1.2 eV, and no value from this spectrum is corrected for that. If p, d or f levels of Pa and Te form a band edge, spin–orbit coupling mixes them, which can brighten a weak or forbidden transition, though not one that parity forbids, and can shrink the spread between polarisations. r²SCAN+rVV10 misplaces the f levels of Pa, so the transitions from or to them are unreliable.", "A weaker band lies below the main absorption, and the onset at 1 per μm may be either's.", "The remaining notes are on the crystal's structure and ground state.", "The ground state's moments on protactinium are the spins alone, without the orbital moments that spin–orbit coupling brings. The real moments on protactinium, and their order, may be quite different, or they may vanish.", "The magnetic order is undecided, since the lowest states are too close to rank with confidence."]}, "run_times": {"this_property": ["HSE06 single point with band energies, 2 runs (11 atoms, 18 k-points, bands at 5 k-points, spin-polarised): 6.1 to 11 min each on 16 vCPUs (Intel Xeon).", "PBEsol+U single point, 2 runs (11 atoms, 8 k-points, spin-polarised): 19 to 91 s each on 4 vCPUs (Intel Xeon).", "PBEsol+U search for the lowest filling of the orbitals (11 atoms, 8 k-points, spin-polarised, light settings): 3.0 min on 4 vCPUs (Intel Xeon).", "r²SCAN+rVV10 single point with independent-particle optics, 2 runs (11 atoms, 80 k-points, spin-polarised): 1.8 min (1 k-point for the optics, 42 empty bands) and 22 min (95 empty bands, k·p interpolation between the k-points) on 16 vCPUs (Intel Xeon).", "Together these used 11 vCPU-hours."]}}